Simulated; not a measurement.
{"material": "amorphous Al₂O₃", "defect": "I in place of O", "method": "These results are calculated by density functional theory, in the hybrid HSE06 unless a key names another functional. The film is modelled by 6 periodic cells, with no surface, which were chosen from 8 for a low energy and a wide gap. First the learned potential PET-MAD-S 1.6 quenched them from the melt at about 60 K/ps, with springs to keep hot anions from pairing. r²SCAN then aged each by keeping whichever of over 100 local disturbances lowered it, and r²SCAN+rVV10 relaxed it to zero stress. Plain r²SCAN then relaxed its atoms once more. Each site is a random O atom of a cell. The film only relaxes about the defect, and isn't melted or annealed with it, so an impurity that was there during growth may be bonded otherwise. Our plane-wave PAW DFT code relaxed each charge at fixed volume and spin, first in r²SCAN (500 eV) from distorted starts and from the neighbouring charges' structures, and then in HSE06 (450 eV) from the best of those, at the k-point (¼, ¼, ¼), with Γ too for the band edges. Spin–orbit coupling and zero-point motion are left out. Charged cells have Kumagai and Oba's correction, and vertical levels that of Gake et al., both in our own code, with the film's dielectric constants from perturbation theory in r²SCAN, at Γ in one to three of its cells.", "known_error": "In our tests, mostly on vacancies, H and main-group guests in oxides and nitrides, a site's thermodynamic level in HSE06 moved by 0.05 eV in VASP at the same structures (root mean square), by 0.2 in a cell four times as large, and by 0.2 with 60% more starts, which moved a mean of six sites by 0.1. Most hardly moved, and a few by 1 eV or more. Those starts moved HSE06's vertical levels by 0.4 eV, and formation energies in both HSE06 and r²SCAN by 0.2, apart from two sites in Si₃N₄. Where we compared them, HSE06's gaps of such cells lay from about 1.5 eV under measured ones (SiO₂ and AlN) to about 1 over (Nb₂O₅), so whether a level near an edge is in a real film's gap isn't settled.", "check_against_measurements": "In HSE06, eleven vertical levels in amorphous oxides were 0.9 eV from measured absorption, photoemission and detrapping energies (root mean square), which misses our bar of 0.6, though an absorption also has the attraction that these leave out. The error in a change was 1.2 eV, against 2.1 for predicting none. HSE06's thermodynamic levels in two silicate glasses failed against redox potentials in melts: under 80% of pairs were in order, and changes were worse than predicting none. A melt compensates each charge and these cells don't, and the errors follow the defect's charge, by about 1 eV for each unit.", "warnings": [], "definitions": "A level is the Fermi level at which two relaxed charges are equal in energy, whatever barrier lies between them. A vertical level keeps the atoms of its first charge, and has no attraction between electron and hole. Each method's edges are its own highest filled and lowest empty levels of the same cell with nothing added. They can be tail states, and they and the film's own traps can lie on the miscoordinated atoms that a fast quench leaves. U is the level at which a charge gains an electron less that at which it loses one. It is given only at sites where every carrier is on or beside the defect, so its mean needn't be the difference of the mean levels. A carrier counts as spread if under about half of it lies in a sphere of 15 atoms' volume. So small a cell can't hold a shallow, hydrogen-like state. A state with no unpaired electron is spin-restricted. Each method has its own state of each charge, which is the lowest that it found, except that one with a spread carrier has to be 0.7 eV lower to count, and one with a carrier trapped elsewhere 0.5 eV. Charges that weren't tried can be lower, as the film itself can trap further carriers. A bond is any contact within 0.45 Å of the covalent radii's sum that no third atom bridges at over 80°. Formation energies have the Fermi level at the method's own valence edge, and exchange atoms with solid I₂ and O₂ molecules. They leave out what the glass itself gained, where undoing the defect shows a gain. An atom's spin or share is that in its Voronoi cell.", "charges_tried": ["+1", "0", "−1"], "site": "4 of 6", "place_angstrom": [1.84, 5.76, 9.33], "bonds_of_the_O_that_was_there_in_r2scan": "Al at 1.78, Al at 1.88, Al at 1.88, Al at 2.10 Å", "the_host_cells_atoms_by_number_of_bonds_in_r2scan": {"Al": {"4": 21, "5": 19, "6": 4}, "O": {"2": 3, "3": 55, "4": 8}}, "structure_before_relaxing_made_from_the_r2scan_host": {"lattice_angstrom": [[10.424, -0.027, -0.093], [-0.027, 10.313, 0.183], [-0.093, 0.183, 10.787]], "positions_angstrom": {"Al1": [9.85, 7.89, 7.23], "Al2": [8.38, 10.27, 3.46], "Al3": [8.18, 6.14, 5.24], "Al4": [0.93, 5.05, 7.98], "Al5": [5.69, 5.9, 3.45], "Al6": [1.79, 2.8, 6.66], "Al7": [2.08, 7.62, 9.2], "Al8": [0.08, 8.21, 1.06], "Al9": [9.79, 3.28, 1.02], "Al10": [8.71, 2.98, 4.95], "Al11": [10.12, 2.55, 9.22], "Al12": [8.47, 6.77, 2.45], "Al13": [10.08, 0.54, 0.66], "Al14": [3.24, 4.98, 10.33], "Al15": [7.33, 9.26, 1.21], "Al16": [2.07, 2.69, 1.3], "Al17": [3.7, 8.1, 3.71], "Al18": [0.57, 10.31, 8.27], "Al19": [4.55, 8.71, 7.82], "Al20": [1.11, 3.77, 4.0], "Al21": [7.0, 4.53, 1.14], "Al22": [7.27, 2.22, 7.83], "Al23": [0.56, 6.94, 4.16], "Al24": [3.09, 0.66, 7.78], "Al25": [1.94, 8.87, 6.0], "Al26": [5.42, 0.74, 9.89], "Al27": [2.8, 9.81, 0.2], "Al28": [8.32, 0.25, 6.35], "Al29": [4.83, 7.76, 10.85], "Al30": [5.78, 5.76, 9.36], "Al31": [1.36, 9.85, 2.83], "Al32": [8.49, 5.01, 8.98], "Al33": [4.83, 2.98, 2.82], "Al34": [5.96, 4.3, 5.68], "Al35": [7.58, 2.14, 2.01], "Al36": [8.29, 9.9, 9.42], "Al37": [4.92, 10.07, 2.38], "Al38": [0.58, 5.84, 0.12], "Al39": [6.44, 8.54, 5.09], "Al40": [7.16, 7.53, 7.83], "Al41": [3.32, 6.19, 6.44], "Al42": [2.79, 5.4, 2.52], "Al43": [4.75, 3.17, 8.2], "Al44": [2.83, 1.24, 3.98], "O45": [5.56, 4.17, 3.92], "O46": [1.97, 10.01, 4.57], "O47": [4.52, 1.31, 3.33], "O48": [7.72, 4.46, 5.35], "O49": [6.88, 5.97, 2.14], "O50": [10.33, 3.52, 5.09], "O51": [4.58, 10.24, 8.76], "O52": [5.96, 8.41, 6.79], "O53": [3.22, 9.2, 2.4], "O54": [8.24, 1.85, 3.64], "O55": [3.39, 2.39, 7.51], "O56": [9.81, 0.73, 9.14], "O57": [4.82, 5.53, 5.99], "O58": [9.09, 9.28, 0.43], "O59": [5.7, 8.5, 1.32], "O60": [8.51, 8.28, 8.72], "O61": [3.24, 8.37, 10.4], "O62": [0.69, 3.5, 2.28], "O63": [7.19, 5.14, 10.3], "O64": [3.4, 7.29, 7.88], "O65": [0.7, 7.7, 10.39], "O66": [2.95, 3.34, 10.73], "O67": [8.33, 1.98, 6.3], "O68": [3.35, 9.64, 6.79], "O69": [8.52, 3.22, 8.68], "O70": [0.81, 8.07, 2.81], "O71": [9.85, 5.92, 7.98], "O72": [3.28, 3.71, 2.51], "O73": [7.43, 0.41, 7.87], "O74": [9.67, 6.57, 1.18], "O75": [8.33, 7.39, 6.39], "O76": [7.07, 5.76, 8.03], "O77": [0.75, 3.31, 8.11], "O78": [4.43, 4.73, 8.86], "O79": [4.77, 5.8, 0.14], "O80": [2.07, 4.93, 6.65], "O81": [6.86, 10.19, 10.44], "O82": [9.73, 9.74, 6.96], "O83": [2.08, 0.24, 9.22], "O84": [9.32, 6.28, 3.92], "O85": [8.41, 3.87, 1.92], "O86": [2.13, 5.55, 0.95], "O87": [8.74, 1.76, 0.73], "O88": [8.11, 8.49, 2.66], "O89": [1.13, 9.77, 0.95], "O90": [5.97, 3.09, 6.9], "O91": [7.7, 9.79, 5.05], "O92": [1.09, 8.53, 7.98], "O93": [2.3, 2.68, 4.87], "O94": [6.9, 0.36, 2.12], "O95": [0.58, 2.12, 0.19], "O96": [2.08, 1.26, 2.37], "O97": [9.89, 4.59, 10.34], "O98": [0.5, 7.74, 5.73], "O99": [5.18, 9.02, 3.98], "O100": [2.96, 7.53, 5.2], "O101": [1.43, 1.04, 6.93], "O102": [5.89, 2.27, 9.2], "O103": [5.72, 7.63, 9.23], "O104": [1.58, 5.5, 3.81], "O105": [10.02, 0.15, 2.51], "O106": [4.37, 0.39, 0.47], "O107": [6.69, 6.85, 4.54], "O108": [6.06, 3.04, 1.57], "O109": [4.11, 6.49, 2.99], "I110": [1.84, 5.76, 9.33]}}, "gap_in_hse06_ev": 5.44, "gap_in_r2scan_ev": 4.34, "levels": [{"charges": "+1/0", "above_valence_edge_in_hse06_ev": 4.93, "below_conduction_edge_in_hse06_ev": 0.5, "above_valence_edge_in_r2scan_ev": 4.06, "notes_on_hse06": ["Here a carrier lies mainly on the film's atoms beyond the defect's first neighbours at charge 0, in a trap that the film has anyway or that the defect made."]}, {"charges": "0/−1", "above_valence_edge_in_hse06_ev": 4.62, "below_conduction_edge_in_hse06_ev": 0.82, "above_valence_edge_in_r2scan_ev": 3.77, "notes_on_hse06": ["Here a carrier lies mainly on the film's atoms beyond the defect's first neighbours at charge 0 and −1, in a trap that the film has anyway or that the defect made."]}, {"charges": "+1/−1", "above_valence_edge_in_hse06_ev": 4.78, "below_conduction_edge_in_hse06_ev": 0.66, "above_valence_edge_in_r2scan_ev": 3.92, "notes_on_hse06": ["Here a carrier lies mainly on the film's atoms beyond the defect's first neighbours at charge −1, in a trap that the film has anyway or that the defect made."]}], "states_in_hse06": [{"charge": "+1", "unpaired_electrons": 0, "lowest_of_the_charges_tried_at_fermi_levels": "below 4.78 eV", "formation_energy_in_r2scan_ev": 6.01, "correction_included_in_hse06_ev": 0.65, "bonds_of_the_added_I": "Al at 2.56, Al at 2.66, Al at 2.84, Al at 2.93 Å", "unpaired_electrons_tried_in_either_method": [0], "starts": {"HSE06": 1, "r²SCAN": 8}, "largest_force_ev_per_angstrom": 0.022, "relaxed_positions_of_atoms_that_moved_over_0.15_angstrom": {"Al1": [9.85, 8.11, 7.14], "Al3": [8.22, 6.02, 5.6], "Al4": [0.23, 4.39, 6.7], "Al6": [1.89, 2.14, 6.75], "Al7": [2.03, 7.55, 9.38], "Al9": [9.61, 3.36, 0.75], "Al10": [8.64, 3.02, 4.82], "Al11": [10.08, 2.41, 9.05], "Al12": [8.46, 6.82, 2.72], "Al14": [3.66, 4.82, 10.76], "Al16": [1.83, 2.78, 1.28], "Al18": [0.63, 10.11, 8.47], "Al19": [4.61, 8.49, 7.88], "Al20": [1.6, 4.12, 4.47], "Al23": [0.5, 7.14, 4.27], "Al24": [3.26, 0.34, 7.96], "Al25": [2.09, 9.1, 5.95], "Al27": [2.88, 9.68, 0.41], "Al31": [1.23, 9.98, 2.85], "Al32": [8.47, 4.91, 8.86], "Al33": [4.56, 3.1, 2.52], "Al34": [5.8, 4.24, 5.56], "Al38": [0.52, 5.61, 0.65], "Al41": [3.17, 6.23, 6.38], "Al42": [2.78, 5.56, 2.63], "Al44": [2.81, 1.37, 3.87], "O45": [5.42, 4.23, 3.79], "O46": [2.09, 10.11, 4.48], "O47": [4.44, 1.43, 3.17], "O48": [7.59, 4.4, 5.25], "O50": [10.29, 3.7, 4.96], "O51": [4.68, 9.98, 8.89], "O55": [3.36, 2.14, 7.74], "O56": [9.85, 0.61, 9.24], "O57": [4.57, 5.28, 6.16], "O61": [3.28, 8.24, 10.51], "O62": [0.63, 4.03, 1.66], "O65": [0.78, 7.39, 10.68], "O66": [3.42, 3.33, 11.66], "O68": [3.58, 9.52, 6.82], "O70": [0.75, 8.23, 2.91], "O71": [9.42, 5.38, 7.23], "O72": [2.95, 3.88, 3.18], "O74": [9.68, 6.55, 1.49], "O75": [8.34, 7.56, 6.41], "O77": [0.51, 2.82, 7.6], "O78": [4.62, 4.49, 9.18], "O79": [5.11, 5.75, 0.34], "O80": [1.8, 5.01, 6.09], "O82": [9.76, 9.87, 7.06], "O83": [2.15, 0.07, 9.33], "O84": [9.3, 6.39, 4.22], "O86": [2.49, 5.59, 0.95], "O92": [0.86, 8.35, 8.32], "O93": [2.24, 2.49, 5.11], "O95": [0.61, 2.16, -0.01], "O96": [1.83, 1.44, 2.41], "O97": [9.71, 4.77, 10.22], "O98": [0.6, 8.01, 5.81], "O101": [1.63, 0.44, 6.93], "O102": [5.9, 2.12, 9.1], "O104": [1.44, 5.76, 3.7], "O107": [6.66, 6.78, 4.7], "I110": [1.81, 4.93, 9.0]}}, {"charge": "0", "unpaired_electrons": 1, "carriers": "some trapped elsewhere in the film", "formation_energy_in_r2scan_ev": 10.07, "bonds_of_the_added_I": "Al at 2.60, Al at 2.65, Al at 2.84, Al at 2.91 Å", "atoms_with_most_spin": [{"atom": "Al33", "spin": 0.21, "from_the_added_atom_angstrom": 5.1, "bonds": "O at 1.81, O at 1.84, O at 1.93, O at 1.93, O at 1.99 Å"}, {"atom": "Al42", "spin": 0.14, "from_the_added_atom_angstrom": 4.5, "bonds": "O at 1.72, O at 1.77, O at 1.77, O at 1.80 Å"}], "other_minima": [{"uncorrected_energy_over_this_in_hse06_ev": 0.38, "unpaired_electrons": 1}], "unpaired_electrons_tried_in_either_method": [1], "starts": {"HSE06": 4, "r²SCAN": 21}, "largest_force_ev_per_angstrom": 0.043, "relaxed_positions_of_atoms_that_moved_over_0.15_angstrom": {"Al3": [8.08, 6.13, 5.35], "Al4": [0.25, 4.49, 6.82], "Al6": [1.86, 2.16, 6.81], "Al7": [2.06, 7.52, 9.38], "Al9": [9.62, 3.35, 0.8], "Al11": [10.06, 2.43, 9.09], "Al12": [8.46, 6.83, 2.62], "Al14": [3.74, 4.83, 10.93], "Al16": [1.81, 2.75, 1.3], "Al17": [3.67, 8.28, 3.71], "Al18": [0.6, 10.08, 8.47], "Al19": [4.62, 8.51, 7.86], "Al20": [1.57, 4.14, 4.53], "Al23": [0.52, 7.12, 4.24], "Al24": [3.25, 0.35, 7.98], "Al25": [2.06, 9.11, 5.97], "Al27": [2.86, 9.7, 0.4], "Al31": [1.26, 9.97, 2.85], "Al33": [4.56, 3.21, 2.5], "Al34": [5.81, 4.26, 5.64], "Al37": [4.94, 10.24, 2.39], "Al38": [0.58, 5.58, 0.66], "Al41": [3.17, 6.26, 6.4], "Al42": [2.89, 5.47, 2.66], "Al44": [2.79, 1.46, 3.87], "O46": [2.11, 10.13, 4.49], "O47": [4.42, 1.49, 3.15], "O50": [10.26, 3.81, 5.07], "O51": [4.68, 9.99, 8.9], "O53": [3.22, 9.33, 2.32], "O55": [3.37, 2.14, 7.76], "O57": [4.59, 5.31, 6.23], "O62": [0.63, 4.0, 1.71], "O65": [0.81, 7.38, 10.67], "O66": [3.38, 3.24, 11.63], "O68": [3.56, 9.55, 6.83], "O70": [0.77, 8.22, 2.9], "O71": [9.63, 5.55, 7.54], "O72": [2.87, 3.76, 3.26], "O74": [9.7, 6.55, 1.44], "O77": [0.5, 2.87, 7.65], "O78": [4.7, 4.44, 9.28], "O79": [5.12, 5.87, 0.24], "O80": [1.81, 5.05, 6.14], "O83": [2.13, 0.1, 9.34], "O84": [9.29, 6.41, 4.12], "O86": [2.47, 5.58, 1.0], "O92": [0.89, 8.33, 8.32], "O93": [2.15, 2.49, 5.16], "O95": [0.6, 2.13, 0.02], "O96": [1.79, 1.42, 2.42], "O97": [9.75, 4.71, 10.26], "O98": [0.58, 7.98, 5.8], "O99": [5.17, 9.18, 3.97], "O101": [1.59, 0.45, 6.95], "O102": [5.93, 2.11, 9.12], "O104": [1.49, 5.75, 3.71], "O109": [4.11, 6.68, 3.1], "I110": [1.93, 4.89, 9.07]}}, {"charge": "−1", "unpaired_electrons": 0, "carriers": "some trapped elsewhere in the film", "lowest_of_the_charges_tried_at_fermi_levels": "above 4.78 eV", "formation_energy_in_r2scan_ev": 13.84, "correction_included_in_hse06_ev": -0.03, "bonds_of_the_added_I": "Al at 2.56, Al at 2.69, Al at 2.90, Al at 2.99, Al at 3.00 Å", "shortest_new_or_shortened_unbridged_contacts_between_the_films_cations": ["Al6–Al44 at 2.40 Å"], "trapped_pairs": [{"what": "a pair of electrons", "mainly_on": [{"atom": "Al6", "share": 0.32, "from_the_added_atom_angstrom": 4.1, "bonds": "O at 1.70, O at 1.77, O at 1.84, Al at 2.40 Å"}, {"atom": "Al44", "share": 0.32, "from_the_added_atom_angstrom": 6.4, "bonds": "O at 1.75, O at 1.80, O at 1.82, Al at 2.40 Å"}]}], "other_minima": [{"uncorrected_energy_over_this_in_hse06_ev": 0.16, "unpaired_electrons": 0}], "unpaired_electrons_tried_in_either_method": [0, 2], "starts": {"HSE06": 2, "r²SCAN": 30}, "largest_force_ev_per_angstrom": 0.037, "relaxed_positions_of_atoms_that_moved_over_0.15_angstrom": {"Al1": [9.91, 8.43, 7.04], "Al3": [8.92, 5.65, 5.73], "Al4": [0.36, 3.98, 6.76], "Al5": [5.6, 6.1, 3.26], "Al6": [2.67, 2.06, 5.93], "Al7": [1.96, 7.81, 9.19], "Al8": [0.18, 8.13, 1.15], "Al10": [8.31, 3.11, 4.76], "Al11": [9.98, 2.53, 9.37], "Al12": [8.63, 6.79, 2.76], "Al14": [3.6, 4.75, 10.69], "Al15": [7.44, 9.15, 1.19], "Al16": [2.01, 2.75, 1.6], "Al17": [3.48, 8.31, 3.62], "Al18": [0.62, 10.82, 8.23], "Al19": [4.64, 8.47, 7.91], "Al20": [0.98, 4.01, 4.1], "Al21": [7.14, 4.63, 1.27], "Al22": [7.15, 2.33, 7.73], "Al23": [0.8, 7.06, 4.56], "Al24": [3.32, 0.44, 7.85], "Al25": [2.08, 9.23, 5.97], "Al26": [5.55, 0.71, 9.77], "Al28": [8.17, 0.41, 6.27], "Al30": [5.88, 5.81, 9.51], "Al32": [8.4, 4.8, 8.94], "Al33": [4.65, 3.11, 2.47], "Al34": [5.74, 4.76, 5.54], "Al37": [5.05, 10.07, 2.2], "Al38": [0.47, 5.69, 0.38], "Al39": [6.26, 8.47, 5.09], "Al40": [7.4, 7.47, 7.7], "Al41": [2.84, 6.27, 6.43], "Al43": [4.75, 3.33, 8.0], "Al44": [3.26, 1.09, 3.82], "O45": [5.34, 4.38, 3.7], "O46": [2.42, 9.8, 4.3], "O47": [4.74, 1.38, 2.92], "O48": [7.52, 4.65, 5.17], "O49": [7.05, 6.07, 2.27], "O50": [9.87, 3.94, 5.0], "O51": [4.69, 10.01, 8.82], "O52": [6.09, 8.3, 6.87], "O53": [3.35, 9.28, 2.09], "O55": [3.56, 2.19, 7.46], "O56": [9.81, 0.69, 9.41], "O57": [4.18, 5.16, 6.29], "O58": [9.15, 9.11, 0.53], "O60": [8.56, 8.4, 8.61], "O62": [0.56, 3.43, 2.46], "O63": [7.29, 5.21, 10.4], "O64": [3.21, 7.29, 7.93], "O65": [0.73, 7.43, 10.47], "O66": [3.51, 3.27, 11.58], "O67": [8.12, 2.13, 6.17], "O68": [3.64, 9.48, 6.78], "O69": [8.33, 3.04, 8.88], "O70": [0.95, 8.11, 2.86], "O71": [9.41, 4.89, 7.39], "O72": [2.98, 3.71, 3.01], "O74": [9.76, 6.49, 1.41], "O75": [8.64, 7.27, 6.46], "O77": [0.36, 2.46, 7.9], "O78": [4.66, 4.58, 9.21], "O79": [4.88, 5.82, 0.41], "O80": [1.09, 5.87, 6.2], "O82": [9.68, 10.21, 7.01], "O83": [2.18, 0.41, 9.22], "O84": [9.48, 6.44, 4.22], "O85": [8.45, 3.81, 2.07], "O86": [2.15, 5.26, 0.95], "O90": [6.01, 3.44, 6.81], "O92": [0.93, 8.77, 8.16], "O93": [1.66, 3.4, 5.63], "O95": [0.68, 2.2, 0.28], "O97": [9.78, 4.51, 10.42], "O98": [0.48, 8.49, 5.62], "O100": [2.76, 7.53, 5.12], "O101": [1.78, 0.6, 6.63], "O102": [5.78, 2.22, 8.96], "O103": [5.56, 7.56, 9.32], "O104": [1.43, 5.64, 3.67], "O106": [4.52, 0.4, 0.33], "O107": [6.07, 6.73, 4.8], "O108": [6.16, 3.15, 1.49], "O109": [3.96, 6.67, 2.86], "I110": [1.81, 4.85, 8.86]}}]}